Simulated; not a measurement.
{"formula": "PbAu2Cl8", "space_group": "I422", "property": "Mössbauer parameters", "of": {"nucleus": "197Au"}, "method": {"name": "r²SCAN+rVV10", "program": "dft", "known_error": "Those of linear gold(I) were 11 to 38% too small, and those of square-planar gold(III) up to 1.9 mm/s off, most of all where the measured one is near zero."}, "notes": ["Spin–orbit coupling is left out, which can move the gradients at and beside Pb and Au. In our tests it moved some heavy elements' by next to nothing, and Bi's in Bi₂Se₃ by over half.", "Where the asymmetry is near 1, the signs and Vzz's axis say little.", "The remaining notes are on the crystal's structure and ground state.", "In our tests on compounds of Rh, Ir, Pd, Pt or Au with oxygen or a halogen, the gap in r²SCAN+rVV10 was typically 30 to 50% narrower than HSE06's, which may itself be too wide."], "structure": {"cell": {"a": 6.87, "c": 12.326}, "sites": [["Pb", "2a", 0, 0, 0], ["Au", "4d", 0, 0.5, 0.25], ["Cl", "16k", 0.1639, 0.3236, 0.6199]], "relaxed_in": "r²SCAN+rVV10", "starting_structure": "a calculated one from the Open Quantum Materials Database"}, "values": {"sites": {"Au": {"isomer_shift_mm_per_s": null, "quadrupole_splitting_mm_per_s": 0.13, "Vzz_1e21_V_per_m2": 1.1, "asymmetry": 0.88, "Vzz_axis": "along c"}}}, "ground_state": {"method": "r²SCAN+rVV10", "program": "dft", "energy_above_hull_meV_per_atom": 0, "magnetic_order": "none"}, "notes_on_the_results": {"notes": ["The parameters are for atoms at rest. Velocities are for the γ ray of 77.3 keV. The splitting has the sign of eQVzz, for the ground level's tabulated quadrupole moment Q of +547 mb (Stone, IAEA, INDC(NDS)-0833, 2021).", "At Au the isomer shift comes out as +0.32 mm/s.", "By Löwdin's projections in the DFT code, Au's d orbitals hold 9.23 electrons, and dxy + dx²−y² − (dxz + dyz)/2 − dz² is +0.30, with z along the axis of Vzz. These counts move charge from anions to cations, so they compare only between sites with like neighbours, and to about 0.03 electron. A positive imbalance makes Vzz more positive, but uneven p orbitals, which aren't counted, often outweigh it.", "The isomer shift is against a source in Pt, from the density at the nucleus by a straight line that is fitted to the measured shifts of 12 sites. It misses those by nearly a fifth of their range, so the shift isn't given as a value."]}, "run_times": {"this_property": ["r²SCAN+rVV10 single point with electric field gradients (11 atoms, 147 k-points): 18 s on 4 vCPUs (Intel Xeon).", "r²SCAN+rVV10 single point (11 atoms, 147 k-points): 52 s on 4 vCPUs (Intel Xeon).", "Together these used 4.7 vCPU-minutes."]}}